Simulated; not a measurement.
{"formula": "SrMg2Al2", "space_group": "I4/mmm", "property": "electric field gradients and quadrupole couplings", "method": {"name": "r²SCAN", "program": "dft", "known_error": "In our tests on 74 crystals, 83 quadrupole couplings of various elements lay typically 10% from the measured ones, and within 25% four times in five, though small ones can be far off."}, "notes": ["The gradients are for atoms at rest. Vzz is the tensor's principal value of largest size. A coupling is the size of eQVzz/h, for the isotope's tabulated quadrupole moment Q (Stone, IAEA, INDC(NDS)-0833, 2021)."], "caution": "Some of these results are doubtful; see the notes after them.", "values": {"sites": {"Sr": {"Vzz_1e21_V_per_m2": 3.19, "asymmetry": 0.0, "isotope": "87Sr", "quadrupole_coupling_size_MHz": 23.6, "highest_NQR_line_MHz": 3.93}, "Mg": {"Vzz_1e21_V_per_m2": -0.43, "asymmetry": 0.0, "isotope": "25Mg", "quadrupole_coupling_size_MHz": 2.05, "highest_NQR_line_MHz": 0.615}, "Al": {"Vzz_1e21_V_per_m2": -0.98, "asymmetry": 0.0, "Vzz_axis": "along c (towards a neighbouring Al)", "isotope": "27Al", "quadrupole_coupling_size_MHz": 3.46, "highest_NQR_line_MHz": 1.04}}}, "structure": {"cell": {"a": 4.617, "c": 12.09}, "sites": [["Sr", "2a", 0, 0, 0], ["Mg", "4d", 0, 0.5, 0.25], ["Al", "4e", 0, 0, 0.3931]], "relaxed_in": "r²SCAN", "starting_structure": "a calculated one from the Open Quantum Materials Database"}, "ground_state": {"method": "r²SCAN", "program": "dft", "energy_above_hull_meV_per_atom": 30, "magnetic_order": "none"}, "notes_on_the_results": {"notes": ["By Löwdin's projections, Al's p orbital along the axis of Vzz holds 0.98 electrons, and the two across it 1.00 each on average. These counts move charge from anions to cations, so they compare only between sites with like neighbours, and to about 0.03 electron. In our tests an imbalance of under 0.2 electron followed the gradient poorly.", "At Sr and Mg, a coarser mesh of k-points may change the gradient by up to a quarter, or by 0.04 × 10²¹ V/m² where it is small."]}, "run_times": {"this_property": ["r²SCAN single point with electric field gradients, 2 runs (5 atoms): 10 s (1,600 k-points) and 14 s (3,087 k-points) on 4 vCPUs (AMD EPYC).", "r²SCAN single point (5 atoms, 800 k-points): 7 s on 4 vCPUs (AMD EPYC).", "Together these used 2.1 vCPU-minutes."]}}